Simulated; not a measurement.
{"formula": "Nb3Fe3N", "space_group": "Fd-3m", "property": "phonon spectrum", "method": {"name": "harmonic phonons by finite displacements in r²SCAN", "program": "The DFT code for the forces and phonopy 4.13 for the interpolation, with our own scripts for the force constants and sums", "known_error": "In our tests on crystals that r²SCAN makes magnetic metals, the highest optical frequency at Γ, without any longitudinal shift, was typically 4% from the measured one and at worst 19% (12 crystals), but it gave a stable ferromagnet (hcp Co) a large imaginary mode in two programs."}, "notes": ["The force constants are from frozen waves at 3 distinct wavevectors, on a superlattice that is at least 16 Å across.", "The electrons are smeared by 0.15 eV, which weakens any anomaly that comes from the Fermi surface.", "The sums over the modes are given whether or not the crystal survives to each temperature, and leave out anharmonicity, thermal expansion, the electrons' part and the spins' part.", "The k-points can move a metal's low modes far: in our tests a denser mesh raised one by half in one metal, and made a large imaginary one real in another.", "An instability that the Fermi surface causes between the calculated wavevectors could be missed, as could a weak one to a uniform strain.", "The Debye temperature is that of a Debye spectrum with the same mean frequency, and can lie far from the usual one, which rests on the sound waves.", "The dispersion's lines are in the reciprocal axes of the conventional cell, and run from Γ up to the wave that doubles the primitive cell. A point with * is interpolated, which is least sure for the lowest branches, and can make a real mode imaginary.", "The remaining notes are on the crystal's structure and ground state.", "r²SCAN can give a metal moments that are too large, or that the real one lacks, and can choose the wrong order."], "structure": {"origin_choice": 2, "cell": {"a": 11.442}, "sites": [["Nb", "48f", 0.4348, 0.125, 0.125], ["Fe", "16c", 0, 0, 0], ["Fe", "32e", 0.2048, 0.2048, 0.2048], ["N", "16d", 0.5, 0.5, 0.5]], "relaxed_in": "r²SCAN", "starting_structure": "a calculated one from the Materials Project"}, "values": {"has_imaginary_modes": false, "highest_frequency_cm-1": 568, "optical_frequencies_at_gamma_cm-1": [94, 94, 134, 134, 134, 135, 135, 145, 145, 145, 147, 147, 147, 153, 153, 153, 155, 155, 155, 160, 160, 160, 164, 164, 172, 172, 172, 179, 182, 182, 182, 185, 185, 185, 189, 214, 215, 215, 215, 220, 220, 220, 223, 223, 223, 225, 225, 225, 228, 228, 247, 247, 247, 251, 251, 251, 271, 271, 271, 274, 274, 275, 276, 276, 276, 303, 303, 303, 314, 539, 539, 539, 540, 540, 540, 560, 560, 560, 566, 566, 568], "frequencies_at_zone_boundary_cm-1": {"L": [86, 86, 90, 90, 108, 108, 122, 122, 124, 133, 134, 134, 140, 143, 144, 144, 151, 152, 153, 153, 157, 163, 163, 168, 168, 172, 172, 173, 175, 179, 179, 185, 187, 188, 188, 189, 189, 192, 207, 207, 207, 207, 209, 216, 216, 218, 218, 224, 224, 227, 230, 230, 231, 250, 256, 256, 256, 260, 260, 266, 266, 268, 273, 274, 274, 277, 282, 282, 307, 307, 311, 316, 537, 540, 540, 548, 550, 550, 551, 552, 552, 564, 564, 567], "X": [89, 89, 91, 91, 112, 112, 114, 114, 125, 125, 125, 125, 135, 135, 143, 143, 160, 160, 163, 163, 166, 166, 168, 168, 173, 173, 174, 174, 179, 179, 181, 181, 184, 184, 191, 191, 191, 191, 195, 195, 203, 203, 207, 207, 215, 215, 221, 221, 222, 222, 239, 239, 239, 239, 253, 253, 262, 262, 264, 264, 268, 268, 268, 268, 276, 276, 285, 285, 311, 311, 313, 313, 537, 537, 549, 549, 550, 550, 551, 551, 551, 551, 565, 565]}, "dispersion_cm-1": {"(ζ, 0, 0)": {"ζ = 0": [0, 0, 0, 94, 94, 134, 134, 134, 135, 135, 145, 145, 145, 147, 147, 147, 153, 153, 153, 155, 155, 155, 160, 160, 160, 164, 164, 172, 172, 172, 179, 182, 182, 182, 185, 185, 185, 189, 214, 215, 215, 215, 220, 220, 220, 223, 223, 223, 225, 225, 225, 228, 228, 247, 247, 247, 251, 251, 251, 271, 271, 271, 274, 274, 275, 276, 276, 276, 303, 303, 303, 314, 539, 539, 539, 540, 540, 540, 560, 560, 560, 566, 566, 568], "ζ = 1/2*": [51, 51, 94, 100, 100, 121, 121, 124, 128, 133, 134, 134, 137, 144, 144, 145, 145, 154, 158, 162, 163, 164, 164, 164, 165, 165, 167, 177, 179, 179, 183, 183, 183, 185, 186, 188, 188, 195, 206, 206, 207, 212, 212, 213, 214, 216, 219, 219, 221, 226, 228, 236, 236, 251, 251, 253, 257, 257, 257, 265, 270, 270, 273, 274, 274, 275, 281, 281, 307, 307, 307, 315, 539, 539, 542, 542, 542, 544, 557, 557, 560, 561, 562, 567], "ζ = 1": [89, 89, 91, 91, 112, 112, 114, 114, 125, 125, 125, 125, 135, 135, 143, 143, 160, 160, 163, 163, 166, 166, 168, 168, 173, 173, 174, 174, 179, 179, 181, 181, 184, 184, 191, 191, 191, 191, 195, 195, 203, 203, 207, 207, 215, 215, 221, 221, 222, 222, 239, 239, 239, 239, 253, 253, 262, 262, 264, 264, 268, 268, 268, 268, 276, 276, 285, 285, 311, 311, 313, 313, 537, 537, 549, 549, 550, 550, 551, 551, 551, 551, 565, 565]}, "(ζ, ζ, 0)": {"ζ = 0": [0, 0, 0, 94, 94, 134, 134, 134, 135, 135, 145, 145, 145, 147, 147, 147, 153, 153, 153, 155, 155, 155, 160, 160, 160, 164, 164, 172, 172, 172, 179, 182, 182, 182, 185, 185, 185, 189, 214, 215, 215, 215, 220, 220, 220, 223, 223, 223, 225, 225, 225, 228, 228, 247, 247, 247, 251, 251, 251, 271, 271, 271, 274, 274, 275, 276, 276, 276, 303, 303, 303, 314, 539, 539, 539, 540, 540, 540, 560, 560, 560, 566, 566, 568], "ζ = 1/2*": [70, 77, 100, 102, 112, 113, 116, 118, 122, 126, 131, 135, 136, 137, 143, 145, 145, 153, 158, 164, 165, 167, 168, 168, 169, 169, 171, 172, 178, 179, 182, 182, 184, 185, 187, 189, 191, 196, 196, 202, 204, 209, 209, 216, 218, 219, 220, 220, 224, 224, 230, 232, 235, 251, 253, 254, 255, 261, 262, 265, 265, 269, 273, 274, 274, 275, 282, 282, 307, 308, 311, 315, 539, 540, 540, 543, 544, 550, 551, 559, 560, 560, 561, 566], "ζ = 1": [89, 89, 91, 91, 112, 112, 114, 114, 125, 125, 125, 125, 135, 135, 143, 143, 160, 160, 163, 163, 166, 166, 168, 168, 173, 173, 174, 174, 179, 179, 181, 181, 184, 184, 191, 191, 191, 191, 195, 195, 203, 203, 207, 207, 215, 215, 221, 221, 222, 222, 239, 239, 239, 239, 253, 253, 262, 262, 264, 264, 268, 268, 268, 268, 276, 276, 285, 285, 311, 311, 313, 313, 537, 537, 549, 549, 550, 550, 551, 551, 551, 551, 565, 565]}, "(ζ, ζ, ζ)": {"ζ = 0": [0, 0, 0, 94, 94, 134, 134, 134, 135, 135, 145, 145, 145, 147, 147, 147, 153, 153, 153, 155, 155, 155, 160, 160, 160, 164, 164, 172, 172, 172, 179, 182, 182, 182, 185, 185, 185, 189, 214, 215, 215, 215, 220, 220, 220, 223, 223, 223, 225, 225, 225, 228, 228, 247, 247, 247, 251, 251, 251, 271, 271, 271, 274, 274, 275, 276, 276, 276, 303, 303, 303, 314, 539, 539, 539, 540, 540, 540, 560, 560, 560, 566, 566, 568], "ζ = 1/4*": [48, 48, 79, 98, 98, 124, 124, 128, 128, 137, 137, 137, 137, 141, 144, 144, 152, 154, 154, 158, 160, 160, 164, 164, 167, 167, 167, 172, 178, 178, 179, 183, 183, 183, 186, 187, 187, 194, 202, 208, 208, 214, 214, 216, 218, 218, 218, 225, 226, 226, 230, 230, 230, 248, 252, 252, 254, 254, 255, 270, 270, 272, 273, 273, 273, 275, 279, 279, 305, 305, 307, 315, 538, 540, 540, 543, 543, 543, 558, 559, 559, 564, 564, 567], "ζ = 1/2": [86, 86, 90, 90, 108, 108, 122, 122, 124, 133, 134, 134, 140, 143, 144, 144, 151, 152, 153, 153, 157, 163, 163, 168, 168, 172, 172, 173, 175, 179, 179, 185, 187, 188, 188, 189, 189, 192, 207, 207, 207, 207, 209, 216, 216, 218, 218, 224, 224, 227, 230, 230, 231, 250, 256, 256, 256, 260, 260, 266, 266, 268, 273, 274, 274, 277, 282, 282, 307, 307, 311, 316, 537, 540, 540, 548, 550, 550, 551, 552, 552, 564, 564, 567]}}, "density_of_states": {"bin_width_cm-1": 40, "percent_of_modes": [0, 1, 7, 14, 23, 17, 16, 7, 0, 0, 0, 0, 0, 11, 3]}, "mean_frequency_cm-1": 248, "mean_frequency_by_element_cm-1": {"Nb": 180, "Fe": 221, "N": 531}, "debye_temperature_of_the_mean_frequency_K": 475, "widest_gap_cm-1": 221, "branch_groups": [{"branches": 68, "range_cm-1": [0, 285], "kinetic_energy_percent": {"Nb": 52, "Fe": 47}}, {"branches": 4, "range_cm-1": [303, 316], "kinetic_energy_percent": {"Fe": 99}}, {"branches": 12, "range_cm-1": [537, 568], "kinetic_energy_percent": {"N": 94}}], "zero_point_energy_meV_per_atom": 46.1, "vibrational_free_energy_meV_per_atom": {"50 K": 46, "100 K": 44, "200 K": 32, "298 K": 10, "600 K": -98, "1000 K": -298}, "vibrational_entropy_J_per_K_mol_atoms": {"50 K": 1.2, "100 K": 6.4, "200 K": 17.2, "298 K": 25.4, "600 K": 41.6, "1000 K": 54.0}, "isochoric_heat_capacity_J_per_K_mol_atoms": {"50 K": 3.6, "100 K": 11.7, "200 K": 19.1, "298 K": 21.8, "600 K": 24.0, "1000 K": 24.6}, "isochoric_specific_heat_at_298_K_J_per_g_K": 0.331, "mean_on_site_force_constant_N_per_m": {"Nb": 205, "Fe": 172, "N": 239}, "rms_displacement_along_one_axis_at_298_K_Å": {"Nb": 0.061, "Fe": 0.063, "N": 0.062}, "rms_displacement_along_one_axis_at_0_K_Å": {"Nb": 0.034, "Fe": 0.039, "N": 0.05}}, "ground_state": {"method": "r²SCAN", "program": "dft", "energy_above_hull_meV_per_atom": 0, "magnetic_order": "ferromagnetic"}, "notes_on_the_results": {"notes": ["The zone's boundary is listed only where a wave doubles the cell. The softest mode there has 80% of its kinetic energy on Nb and 17% on Fe, and moves the atoms mostly across the wavevector.", "The forces are those of its calculated ferromagnetic order at 0 K."]}, "run_times": {"this_property": ["r²SCAN single point, 26 runs (spin-polarised): from 23 s (28 atoms, 6×6×6 k-mesh) to 19 min (56 atoms, 108 k-points) on 16 vCPUs, summing to 2.8 h.", "phonopy, phonon spectrum and thermal properties from given force constants (28 atoms): 2 s on 4 vCPUs (Intel Xeon).", "phonopy, phonon density of states from given force constants (28 atoms): 2 s on 4 vCPUs (Intel Xeon).", "phonopy, phonon dispersion from given force constants (28 atoms): 2 s on 4 vCPUs (Intel Xeon).", "Together these used 44 vCPU-hours."]}}